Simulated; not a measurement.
{"formula": "CdInPSe", "space_group": "R3m", "property": "Seebeck coefficient against doping and temperature", "of": {"carriers": "holes"}, "method": {"name": "Boltzmann equation at a constant relaxation time, on r²SCAN's bands with spin–orbit coupling and without rVV10", "program": "The DFT code and BoltzTraP2 26.3.1", "known_error": "In our tests on 18 doped crystals with gaps under 1 eV in r²SCAN, it missed 76 measured coefficients by 24 μV/K in the median, and nine in ten by under 100."}, "notes": ["BoltzTraP2 interpolated the bands from 202 k-points that symmetry leaves distinct, and misses further points near the edges by about 1 meV.", "Each mass is that of one parabolic band with as many holes and the same conductivity or Seebeck coefficient.", "The values without an axis are for grains of all orientations side by side.", "While one sign of carrier conducts, the coefficient depends on how the relaxation time changes with energy, and not on its length. The second set of values has scattering in proportion to the density of states, which in doped crystals missed measurements by more, nearly always falling short, and sometimes had the wrong sign.", "Doping only moves the Fermi level in the static crystal's bands, which is crude at 10²¹ per cm³. Phonon drag and polarons are left out, and whether the crystal can be so doped or so heated isn't calculated."], "caution": "Some of these results are doubtful; see the notes after them.", "structure": {"cell": {"a": 4.211, "c": 20.956}, "sites": [["Cd", "3a", 0, 0, 0], ["In", "3a", 0, 0, 0.4902], ["P", "3a", 0, 0, 0.1206], ["Se", "3a", 0, 0, 0.6164]], "relaxed_in": "r²SCAN+rVV10", "starting_structure": "a calculated one, made by putting other elements into a structure from the Materials Project or the Crystallography Open Database and relaxing it with the learned potential PET-OMat"}, "values": {"net_doping_per_cm3": [1e+18, 1e+19, 1e+20, 1e+21], "seebeck_coefficient_microvolt_per_K": {"300 K": [469, 283, 136, 54], "600 K": [609, 413, 232, 98], "900 K": [653, 486, 296, 134]}, "seebeck_coefficient_with_scattering_by_density_of_states_microvolt_per_K": {"300 K": [345, 168, 68, 28], "600 K": [492, 299, 139, 54], "900 K": [-54, 368, 200, 78]}, "seebeck_coefficient_by_axis_microvolt_per_K": {"a": {"300 K": [459, 274, 130, 52], "600 K": [600, 404, 225, 96], "900 K": [647, 479, 290, 132]}, "c": {"300 K": [512, 319, 152, 57], "600 K": [636, 439, 251, 102], "900 K": [668, 504, 311, 139]}}, "conductivity_over_relaxation_time_1e18_per_ohm_m_s": {"300 K": [0.046, 0.45, 4.0, 37], "600 K": [0.04, 0.4, 3.9, 37], "900 K": [0.039, 0.38, 3.8, 36]}, "conductivity_over_relaxation_time_by_axis_1e18_per_ohm_m_s": {"a": {"300 K": [0.056, 0.53, 4.5, 38], "600 K": [0.045, 0.45, 4.2, 38], "900 K": [0.042, 0.41, 4.0, 37]}, "c": {"300 K": [0.027, 0.28, 3.0, 35], "600 K": [0.031, 0.31, 3.2, 35], "900 K": [0.033, 0.33, 3.3, 34]}}, "undoped_seebeck_coefficient_microvolt_per_K": {"600 K": -587, "900 K": -373}, "undoped_seebeck_coefficient_with_scattering_by_density_of_states_microvolt_per_K": {"600 K": -772, "900 K": -504}, "undoped_seebeck_coefficient_by_axis_microvolt_per_K": {"a": {"600 K": -570, "900 K": -368}, "c": {"600 K": -625, "900 K": -385}}, "undoped_conductivity_over_relaxation_time_1e18_per_ohm_m_s": {"600 K": 0.0004, "900 K": 0.016}, "undoped_conductivity_over_relaxation_time_by_axis_1e18_per_ohm_m_s": {"a": {"600 K": 0.00042, "900 K": 0.017}, "c": {"600 K": 0.00037, "900 K": 0.015}}, "undoped_carriers_of_each_sign_per_cm3": {"600 K": 1300000000000000.0, "900 K": 5.7e+16}, "fermi_level_below_the_valence_band_top_eV": {"300 K": [-0.06, 0.0, 0.09, 0.28], "600 K": [-0.21, -0.09, 0.05, 0.27], "900 K": [-0.38, -0.2, -0.01, 0.25]}, "conductivity_mass_in_electron_masses": {"300 K": [0.61, 0.63, 0.7, 0.76], "600 K": [0.7, 0.7, 0.72, 0.77], "900 K": [0.74, 0.74, 0.75, 0.78]}, "seebeck_mass_in_electron_masses": {"300 K": [0.83, 0.89, 1.1, 1.8], "600 K": [1.2, 1.2, 1.4, 1.8], "900 K": [1.5, 1.5, 1.5, 1.7]}, "highest_power_factor_over_relaxation_time_1e10_W_per_m_K2_s": {"300 K": 11, "600 K": 35, "900 K": 64}, "doping_at_that_power_factor_per_cm3": {"300 K": 9e+20, "600 K": 9e+20, "900 K": 1e+21}, "seebeck_coefficient_at_that_power_factor_microvolt_per_K": {"300 K": 58, "600 K": 103, "900 K": 134}, "with_a_coefficient_of_at_least_100_microvolt_per_K": {"highest_power_factor_over_relaxation_time_1e10_W_per_m_K2_s": {"300 K": 8.5}, "doping_at_that_power_factor_per_cm3": {"300 K": 2e+20}, "seebeck_coefficient_at_that_power_factor_microvolt_per_K": {"300 K": 101}}, "gap_of_these_bands_eV": 0.93}, "ground_state": {"method": "r²SCAN+rVV10", "program": "dft", "energy_above_hull_meV_per_atom": 18, "magnetic_order": "none"}, "notes_on_the_results": {"notes": ["The undoped crystal's own electrons and holes change the coefficient by 10 μV/K or more up to 10¹⁸ per cm³ at 900 K, and the second set's often at heavier doping and lower temperature too. Those values hang on the gap, and on giving electrons and holes the same relaxation time. r²SCAN usually makes a gap too narrow. HSE06 gives these bands a gap of 1.29 eV.", "The bands have a gap of 0.93 eV, against a gap of 1.00 eV without spin–orbit coupling.", "Within 0.3 eV of their top, the valence bands have maxima at Γ (one valley), at Γ (one valley, 0.04 eV lower) and at Γ (one valley, 0.22 eV lower).", "The undoped values hang on the gap, and the coefficient above all on the assumption that electrons and holes have the same relaxation time. At 600 and 900 K they hold only for a perfect crystal, since a real one's defects can outnumber so few carriers. At 600 K the coefficient can be tens of μV/K off, since the sums count no state over 18 kT from the Fermi level. At 300 K the gap is too wide for the sums to give them.", "The highest power factor is sought among the dopings of 10¹⁷ to 10²¹ per cm³ that give the coefficient the carriers' own sign, and leave the Fermi level within 0.5 eV of the gap. At 900 K it is still rising at one of those limits. At 300 K its coefficient is under 100 μV/K in size, so the carriers' own conduction of heat would leave a poor thermoelectric.", "The remaining notes are on the crystal's structure and ground state.", "At its size, the gap in r²SCAN+rVV10 is typically 20 to 40% too narrow, by our tests, and can be under half the real one."]}, "run_times": {"this_property": ["r²SCAN single point, 2 runs (4 atoms): 3 s (108 k-points) and 5 s (392 k-points) on 4 vCPUs (Intel Xeon).", "r²SCAN single point with band energies, 4 runs (4 atoms, 242 k-points): from 5 s (bands at 12 k-points) to 12 s (bands at 150 k-points) on 4 vCPUs (Intel Xeon), summing to 28 s.", "r²SCAN+SOC single point with band energies, 2 runs (4 atoms, 196 k-points): 22 s (bands at 18 k-points) and 35 s (bands at 48 k-points) on 4 vCPUs (Intel Xeon).", "r²SCAN+SOC single point with band energies, 2 runs (4 atoms, 196 k-points): 16 s (bands at 73 k-points) and 19 s (bands at 91 k-points) on 16 vCPUs (Intel Xeon).", "BoltzTraP2, band interpolation and Boltzmann transport (4 atoms, 12 bands, 202 irreducible k-points): 17 s on 4 vCPUs (AMD EPYC).", "BoltzTraP2, band interpolation and search for valleys (4 atoms, 12 bands, 202 irreducible k-points): 16 s on 4 vCPUs (AMD EPYC).", "Together these used 18 vCPU-minutes."]}}